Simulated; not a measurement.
{"material": "amorphous SiO₂/largely crystalline HfO₂ with an oxide layer of 75% Zr and 25% Ta", "family": "dipole layers between amorphous silica and largely crystalline hafnia", "design": {"dopant": "Zr", "codopant": "Ta", "share": 25}, "added_cations_1e14_per_cm2": {"Ta": 1.81, "Zr": 5.44}, "method": "Learned potentials made this structure. NEP89 quenched the two films, and PET-MAD relaxed them, and then, with every mass set to 25 u, melted the middle of the stack at 5000 K, held it at 3200 K for 4.5 ps, cooled it to 1400 K in 9 ps and then to 100 K, and relaxed it. r²SCAN at 500 eV (PAW, Γ point, dipole correction) then relaxed it for up to 12 steps, towards 0.12 eV/Å. Atoms tagged 0 stayed where the potentials put them, and those tagged 2 moved as one body. The undoped stacks' and crystalline oxides' values were calculated beforehand in the DFT code, with the same PAW files. A threshold shift is the vacuum step of a blank, which is the same stack with a layer of HfO₂, less this stack's.", "check_against_measurements": "This method missed its check: for six elements, differences between mean shifts were 0.32 V off, where 0.25 was allowed and predicting no change gives 0.44. That supports a large change's direction, and not its size. The other quantities are unchecked. No measured shift was compared for Zr.", "limits": "There is no silicon channel, gate metal or fixed charge, and the layer was put at the interface by hand. The potentials have no explicit long-range electrostatics. PET-MAD's energies favour large dipoles more than r²SCAN's do, so it probably exaggerates differences between layers. The slab's free faces can set its gap. The melt's height is fixed by an assumed volume for each oxide, which the added thickness mostly repeats.", "note": "This is one small glass. Its step scatters from glass to glass by 0.6 to 1.2 V, depending on the layer, so only the mean of many is a prediction. A state's shares are as the DFT code divides it among the atoms, and another division would give other shares.", "zero_of_the_shifts": "The blank only adds HfO₂ to HfO₂, which should shift nothing, yet its vacuum step lies 0.26 ± 0.05 V from that of the stack with no layer, for an unknown cause. So the zero of these shifts is unsure by about that much, and those from the blank were mostly more negative than the measured ones. This layer's mean shift is negative from the blank and positive from the stack with no layer, so the calculation doesn't show which way it moves a threshold.", "threshold_shift_of_all_cells_V": {"mean": -0.126, "standard_error": 0.059, "cells": 127, "mean_from_the_stack_with_no_layer": 0.139}, "r2SCAN": {"vacuum_step_hafnia_less_silica_eV": -1.018, "slab_gap_eV": 4.195, "highest_filled_state_shares": {"Si": 0.0, "O": 0.95, "Hf": 0.03, "Zr": 0.01, "Ta": 0.0}, "lowest_empty_state_shares": {"Si": 0.0, "O": 0.34, "Hf": 0.07, "Zr": 0.14, "Ta": 0.45}, "threshold_shift_V": -0.23, "largest_force_left_eV_per_angstrom": 0.096, "dopants": {"Ta": {"effective_coordination_number": 5.1, "oxygen_bond_angstrom": 1.941, "share_of_its_oxygens_on_Si": 0.18, "share_of_its_oxygens_on_Hf": 0.64}, "Zr": {"effective_coordination_number": 4.95, "oxygen_bond_angstrom": 2.068, "share_of_its_oxygens_on_Si": 0.42, "share_of_its_oxygens_on_Hf": 0.5}}, "Si_O_Si_bridges": 43, "oxygens_on_one_Si": 11, "O_O_bonds": 0}, "structure_from_the_learned_potentials": {"cell_angstrom": [10.5, 10.5, 29.0], "elements": "Si O O O O O O Si O Si O O Si O Si Si O O O O O O O Si O Si Si Si O Si O O Si O Si O O O Si Si O O O O O O Si Si O O O O O O Si Si O O O O O Si Si O O O O Si O Si O Si Hf O O Hf O O Hf Hf Hf O O Hf O O Hf O O O O O O Hf Hf O O Hf O O O O O O O O Hf O O Hf O O Hf Hf O O Hf O O O O O O Hf O Hf O O O Hf O O O Hf Hf Hf Hf O O O O O Hf Hf O Zr O Ta Ta O Zr O Zr O Zr O O O O O O O O O O O Zr Zr O", "tags": "1110101010101110100110010101011000111110100101100001110011010011010000012111122211122211212122121112111211122212212212112221211112122121212122221111111111111111111111111", "positions_angstrom": [[8.631, 4.993, 11.49], [2.928, 10.17, 11.357], [6.837, 4.002, 15.434], [4.388, 4.452, 5.97], [2.652, 7.461, 11.459], [7.135, 4.186, 5.903], [1.849, 3.141, 11.659], [8.097, 5.47, 6.279], [8.562, 0.779, 11.377], [2.338, 1.19, 5.714], [6.498, 1.03, 9.708], [5.652, 2.505, 7.347], [5.17, 7.284, 9.453], [5.064, 8.326, 13.598], [8.164, 3.896, 14.403], [0.326, 8.301, 8.339], [9.968, 9.038, 11.542], [5.387, 7.601, 7.948], [7.51, 8.94, 6.881], [7.499, 9.045, 10.667], [0.25, 7.837, 14.906], [2.685, 3.723, 7.682], [7.8, 0.941, 7.472], [0.903, 3.875, 10.533], [9.202, 10.196, 5.326], [7.108, 0.135, 10.962], [0.176, 9.542, 5.657], [2.977, 5.991, 10.77], [9.549, 5.746, 5.578], [2.354, 1.39, 11.315], [6.652, 6.66, 9.813], [5.148, 8.707, 5.686], [6.307, 1.23, 8.119], [0.181, 9.492, 7.271], [2.856, 8.798, 10.476], [7.69, 7.19, 13.907], [9.495, 8.077, 9.218], [4.356, 5.377, 14.564], [7.266, 5.342, 9.007], [5.132, 10.328, 5.942], [7.958, 4.513, 12.895], [1.743, 5.409, 5.742], [5.978, 4.854, 8.184], [1.616, 5.316, 10.261], [0.517, 6.892, 7.549], [2.996, 1.715, 9.761], [6.45, 8.148, 14.489], [0.481, 6.482, 5.975], [0.49, 7.967, 5.19], [2.345, 2.781, 5.257], [3.814, 0.568, 5.397], [4.458, 8.612, 10.079], [1.687, 8.665, 9.303], [8.513, 2.351, 14.432], [2.765, 4.144, 6.112], [6.256, 7.944, 6.617], [7.729, 4.446, 10.256], [3.987, 6.18, 9.543], [8.501, 5.274, 7.854], [5.968, 0.187, 12.107], [6.557, 0.323, 5.279], [7.849, 10.387, 6.21], [9.991, 0.141, 11.904], [8.847, 6.627, 11.369], [1.267, 0.123, 5.085], [0.887, 2.957, 9.199], [5.297, 0.058, 7.568], [2.272, 2.344, 8.428], [1.971, 1.234, 7.298], [5.749, 4.013, 6.793], [7.004, 6.656, 5.999], [8.884, 8.153, 10.722], [10.013, 2.187, 23.48], [4.373, 5.843, 18.017], [7.131, 4.007, 20.304], [0.489, 5.65, 19.808], [9.496, 9.12, 18.333], [3.615, 3.935, 23.907], [2.173, 7.434, 22.385], [4.764, 5.684, 23.473], [3.092, 4.006, 18.404], [7.165, 0.586, 20.101], [4.578, 3.884, 19.757], [10.011, 5.686, 23.488], [6.013, 5.685, 21.888], [6.055, 0.434, 23.854], [0.491, 2.18, 19.762], [1.855, 5.624, 18.252], [8.863, 7.437, 23.915], [5.809, 7.324, 15.757], [8.867, 0.443, 23.915], [1.925, 0.333, 20.096], [8.864, 3.934, 23.91], [4.762, 9.181, 23.478], [0.436, 9.151, 19.798], [0.763, 9.179, 21.903], [6.805, 2.745, 18.171], [8.406, 3.95, 18.722], [9.883, 3.896, 20.151], [0.806, 3.937, 23.853], [7.108, 7.3, 20.237], [4.66, 1.484, 17.976], [9.854, 7.401, 20.078], [3.291, 9.183, 22.091], [7.032, 9.118, 18.398], [4.569, 7.395, 19.949], [3.054, 7.437, 18.434], [8.542, 2.187, 22.091], [0.807, 0.436, 23.853], [7.428, 7.436, 22.381], [1.652, 9.084, 18.119], [3.615, 7.434, 23.906], [10.014, 9.185, 23.49], [5.715, 5.701, 19.771], [8.541, 9.188, 22.104], [3.287, 5.684, 22.09], [8.412, 0.325, 18.447], [0.77, 2.185, 21.898], [2.061, 2.226, 18.369], [9.912, 0.435, 19.991], [0.761, 5.689, 21.901], [3.294, 2.183, 22.096], [6.056, 3.941, 23.853], [5.718, 2.128, 19.785], [3.616, 0.432, 23.909], [5.637, 9.176, 19.795], [1.903, 3.972, 20.229], [9.452, 2.23, 18.297], [6.937, 5.6, 18.116], [7.429, 0.437, 22.387], [1.894, 7.444, 20.167], [8.54, 5.687, 22.1], [6.055, 7.431, 23.849], [8.379, 7.424, 18.6], [7.426, 3.937, 22.381], [3.293, 7.256, 14.378], [4.762, 2.184, 23.486], [2.015, 5.721, 13.706], [6.016, 2.191, 21.903], [9.507, 5.62, 18.345], [0.805, 7.436, 23.863], [6.016, 9.18, 21.896], [2.177, 3.934, 22.38], [2.178, 0.433, 22.382], [7.492, 0.86, 16.659], [8.723, 0.41, 14.969], [2.68, 0.323, 16.604], [9.217, 6.824, 14.978], [3.106, 0.359, 18.444], [4.549, 0.436, 20.101], [5.518, 5.402, 16.316], [10.053, 0.188, 13.495], [3.086, 4.199, 13.316], [7.234, 9.541, 14.65], [5.806, 2.064, 16.373], [10.222, 10.435, 16.162], [10.024, 4.21, 11.288], [2.72, 9.262, 14.212], [8.51, 7.31, 16.532], [5.035, 1.112, 14.815], [3.301, 1.66, 12.691], [2.781, 7.551, 16.253], [4.169, 9.209, 18.302], [9.324, 4.912, 15.019], [4.365, 3.674, 16.69], [0.764, 0.909, 11.262], [4.38, 10.495, 13.302], [1.442, 9.397, 15.911], [3.836, 5.063, 11.798]]}, "structure_after_r2SCAN": {"cell_angstrom": [10.5, 10.5, 29.0], "elements": "Si O O O O O O Si O Si O O Si O Si Si O O O O O O O Si O Si Si Si O Si O O Si O Si O O O Si Si O O O O O O Si Si O O O O O O Si Si O O O O O Si Si O O O O Si O Si O Si Hf O O Hf O O Hf Hf Hf O O Hf O O Hf O O O O O O Hf Hf O O Hf O O O O O O O O Hf O O Hf O O Hf Hf O O Hf O O O O O O Hf O Hf O O O Hf O O O Hf Hf Hf Hf O O O O O Hf Hf O Zr O Ta Ta O Zr O Zr O Zr O O O O O O O O O O O Zr Zr O", "tags": "1110101010101110100110010101011000111110100101100001110011010011010000012111122211122211212122121112111211122212212212112221211112122121212122221111111111111111111111111", "positions_angstrom": [[8.593, 4.949, 11.362], [2.858, 10.13, 11.243], [6.547, 3.936, 15.041], [4.388, 4.452, 5.97], [2.621, 7.358, 11.471], [7.135, 4.186, 5.903], [1.752, 3.07, 11.6], [8.097, 5.47, 6.279], [8.498, 0.618, 11.724], [2.338, 1.19, 5.714], [6.612, 1.031, 9.702], [5.652, 2.505, 7.347], [5.148, 7.226, 9.441], [4.829, 8.263, 13.448], [7.964, 3.888, 14.174], [0.326, 8.301, 8.339], [9.955, 8.941, 11.578], [5.387, 7.601, 7.948], [7.51, 8.94, 6.881], [7.511, 9.029, 10.616], [0.237, 7.696, 14.382], [2.685, 3.723, 7.682], [7.8, 0.941, 7.472], [0.853, 3.841, 10.482], [9.202, 10.196, 5.326], [7.091, 0.088, 10.984], [0.176, 9.542, 5.657], [2.959, 5.862, 10.749], [9.549, 5.746, 5.578], [2.268, 1.388, 11.274], [6.635, 6.627, 9.817], [5.148, 8.707, 5.686], [6.307, 1.23, 8.119], [0.181, 9.492, 7.271], [2.826, 8.717, 10.459], [7.534, 7.17, 13.551], [9.485, 8.107, 9.191], [4.145, 5.673, 14.222], [7.264, 5.338, 8.978], [5.132, 10.328, 5.942], [7.792, 4.539, 12.696], [1.743, 5.409, 5.742], [5.978, 4.854, 8.184], [1.573, 5.274, 10.196], [0.517, 6.892, 7.549], [2.977, 1.709, 9.75], [6.289, 8.086, 14.2], [0.481, 6.482, 5.975], [0.49, 7.967, 5.19], [2.345, 2.781, 5.257], [3.814, 0.568, 5.397], [4.426, 8.53, 10.1], [1.673, 8.59, 9.296], [8.424, 2.377, 14.12], [2.765, 4.144, 6.112], [6.256, 7.944, 6.617], [7.716, 4.361, 10.148], [3.965, 6.126, 9.528], [8.501, 5.274, 7.854], [5.846, 0.123, 11.977], [6.557, 0.323, 5.279], [7.849, 10.387, 6.21], [10.032, 0.014, 12.01], [8.867, 6.57, 11.252], [1.267, 0.123, 5.085], [0.848, 2.921, 9.145], [5.297, 0.058, 7.568], [2.272, 2.344, 8.428], [1.971, 1.234, 7.298], [5.749, 4.013, 6.793], [7.004, 6.656, 5.999], [8.874, 8.121, 10.687], [9.751, 2.134, 23.0], [4.111, 5.752, 17.538], [6.866, 3.956, 19.839], [0.252, 5.589, 19.325], [9.276, 8.981, 17.963], [3.353, 3.883, 23.427], [1.911, 7.382, 21.905], [4.502, 5.631, 22.993], [2.825, 3.914, 17.897], [6.902, 0.552, 19.582], [4.302, 3.853, 19.267], [9.749, 5.633, 23.009], [5.751, 5.632, 21.408], [5.793, 0.381, 23.374], [0.2, 2.15, 19.294], [1.62, 5.555, 17.766], [8.602, 7.384, 23.436], [5.884, 7.291, 15.557], [8.605, 0.39, 23.435], [1.684, 0.293, 19.65], [8.602, 3.882, 23.43], [4.5, 9.129, 22.999], [0.197, 9.068, 19.355], [0.501, 9.127, 21.424], [6.474, 2.802, 17.7], [8.147, 3.914, 18.263], [9.611, 3.861, 19.704], [0.544, 3.885, 23.373], [6.84, 7.268, 19.773], [4.257, 1.628, 17.552], [9.598, 7.295, 19.668], [3.029, 9.13, 21.611], [6.825, 9.068, 17.899], [4.325, 7.374, 19.405], [2.794, 7.416, 17.92], [8.28, 2.135, 21.611], [0.545, 0.383, 23.374], [7.166, 7.384, 21.902], [1.404, 9.115, 17.675], [3.353, 7.381, 23.426], [9.752, 9.133, 23.011], [5.444, 5.656, 19.306], [8.28, 9.136, 21.624], [3.025, 5.632, 21.61], [8.268, 0.218, 17.895], [0.508, 2.132, 21.418], [1.714, 2.175, 17.885], [9.674, 0.381, 19.49], [0.499, 5.636, 21.422], [3.032, 2.13, 21.617], [5.794, 3.888, 23.374], [5.459, 2.081, 19.326], [3.354, 0.38, 23.43], [5.415, 9.154, 19.278], [1.646, 3.911, 19.737], [9.162, 2.212, 17.843], [6.705, 5.582, 17.681], [7.167, 0.385, 21.907], [1.642, 7.396, 19.672], [8.278, 5.635, 21.621], [5.793, 7.378, 23.37], [8.146, 7.336, 18.17], [7.164, 3.885, 21.902], [2.77, 7.228, 13.957], [4.5, 2.132, 23.006], [1.722, 5.395, 13.556], [5.754, 2.138, 21.423], [9.274, 5.559, 17.875], [0.543, 7.384, 23.383], [5.754, 9.128, 21.417], [1.915, 3.881, 21.901], [1.916, 0.381, 21.903], [7.201, 0.892, 16.229], [8.404, 0.443, 14.637], [2.317, 0.344, 16.116], [9.114, 6.783, 14.553], [2.797, 0.307, 17.991], [4.283, 0.389, 19.593], [5.278, 5.446, 15.895], [10.258, 0.016, 13.619], [3.022, 4.047, 13.355], [7.069, 9.492, 14.28], [5.485, 2.121, 15.991], [9.709, 10.47, 16.06], [9.976, 4.157, 11.238], [2.436, 9.276, 13.812], [8.542, 7.398, 16.094], [4.875, 0.93, 14.595], [3.182, 1.617, 12.649], [2.506, 7.587, 15.849], [3.928, 9.217, 17.783], [9.063, 4.894, 14.865], [3.923, 3.667, 15.928], [0.686, 0.837, 11.252], [4.213, 10.343, 13.122], [1.037, 9.553, 15.376], [3.749, 4.882, 11.746]]}, "run_times": ["melt and quench of 2 cells with the learned potential PET-MAD, 64 runs (169 atoms): 3,575 to 5,745 s each on 4 vCPUs (AMD EPYC).", "r²SCAN relaxation, 128 runs (169 atoms): 101 to 1,097 s each on 16 vCPUs (AMD EPYC, Intel Xeon).", "HSE06 single point, 4 runs (169 atoms): 649 to 826 s each on 16 vCPUs (AMD EPYC, Intel Xeon)."]}